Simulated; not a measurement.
{"formula": "Au3Sn2Ge2", "space_group": "C2/m", "property": "optical response and colour of a metal", "method": {"name": "r²SCAN", "program": "dft", "known_error": "In our tests on 21 metals, its reflectance near 633 nm missed the measured one by 4 percentage points in the median, but by 19 to 28 in copper, TiN and AuAl₂, and in an earlier test by 38 in VN."}, "notes": ["The spectrum is that of independent particles, without local fields or spin–orbit coupling. The free electrons' damping isn't calculated, but taken as 0.1 eV. The transitions between bands are smeared by 0.1 eV, and their lifetimes, which would smooth peaks and dips, are left out.", "A reflectance is a flat surface's at normal incidence, and the colour is that of its mirror reflection in daylight. They and ε are means over polarisations. The film is free-standing and has that mean ε, and the sunlight is AM1.5G. The sphere is far smaller than the wavelength, and a value for a range is a mean over photon energy.", "r²SCAN puts the filled d bands of Au too high, so any transitions from them begin too low, in a true metal by some tenths of an eV.", "The lowest plasmon is taken as the first energy at which ε₁ rises through zero with an ε₂ under 2, or under 5 if that zero is sharp. The strongest peak of energy loss can lie far higher. Over 8 eV ε₁ often grazes zero, so the plasmon can be many eV wide, and another zero could have counted. Its energy hasn't been tested against measurement."], "structure": {"cell": {"a": 12.19, "b": 3.947, "c": 7.566, "beta": 122.82}, "sites": [["Au", "2a", 0, 0, 0], ["Au", "4i", 0.1455, 0, 0.625], ["Sn", "4i", 0.4014, 0, 0.6684], ["Ge", "4i", 0.2278, 0, 0.084]], "relaxed_in": "r²SCAN", "starting_structure": "a calculated one from the Alexandria database"}, "values": {"unscreened_plasma_energy_of_free_electrons_eV": 5.71, "least_unscreened_plasma_energy_over_polarisations_eV": 5.02, "polarisation_of_plasmon_and_onset": "in the direction in which the crystal conducts best", "lowest_plasmon_eV": 11.98, "interband_onset_eV": null, "reflectance_percent": {"450 nm": 72, "550 nm": 73, "633 nm": 74, "650 nm": 75}, "permittivity_at_633_nm": {"ε1": -22, "ε2": 26}, "interband_ε2": {"0.5 eV": 99, "0.75 eV": 95, "1 eV": 71, "1.25 eV": 53, "1.5 eV": 46, "2 eV": 24, "3 eV": 11, "5 eV": 4.1}, "plasmonic_quality_−ε1/ε2_at_633_nm": 0.88, "colour_CIELAB": {"L*": 88, "a*": 0, "b*": 1, "C*": 1}, "sunlight_absorbed_by_an_opaque_piece_percent": 25, "daylight_through_a_10_nm_film_percent": 16, "width_of_hyperbolic_range_eV": 0.0, "absorption_of_a_small_sphere_in_water_um2_per_um3": {"400 to 700 nm": 9.7, "700 to 1350 nm": 2.6}, "mean_interband_ε2_from_800_to_2500_nm": 72}, "ground_state": {"method": "r²SCAN", "program": "dft", "energy_above_hull_meV_per_atom": 111, "magnetic_order": "none"}, "notes_on_the_results": {"notes": ["The free electrons' plasma energy is 5.71 eV (6.4 along b, 5.7 nearly perpendicular to the ab plane and 5.0 at 4° from a). The plasmon is given for light polarised in the direction in which the crystal conducts best. With the transitions between bands, the lowest plasmon lies at 11.98 eV, where that polarisation's ε₁ rises through zero and ε₂, with the free electrons' part, is 1.1.", "For light polarised in the direction in which the crystal conducts best, the ε₂ of the transitions between bands is already over 1 at 0.3 eV, the lowest energy that is looked at, so no onset is given. A clear window, in which it stays under 1 just above the plasmon, is looked for only where the plasmon lies under 5 eV.", "At 633 nm, by axis, ε is −32 + 29i at 15° from c, −30 + 24i along b and −6.2 + 24i at 18° from a. Depending on the polarisation, the reflectance runs from 62 to 81%, a contrast of 19 points.", "The absorption of a small sphere of it in water has no strong, clear peak between 0.5 and 5 eV, but rises to 132 μm² per μm³ by 5 eV. The sphere's plasmon needs ε₁ near −3.5 and a small ε₂.", "From 1.13 eV to 1.28 eV, ε₁ is negative for one polarisation and positive for another. But to count as hyperbolic it has to be larger in size than ε₂ in both, and no such range is 0.05 eV wide. Within that stretch it comes nearest at 1.20 eV, where ε is −43 + 65i along b and 0.91 + 41i at 4° from a."]}, "run_times": {"this_property": ["r²SCAN single point with independent-particle optics (7 atoms, 432 k-points, 216-point k-mesh for the optics, 102 bands, k·p interpolation between the k-points): 83 s on 4 vCPUs (AMD EPYC)."]}}